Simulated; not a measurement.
{"material": "amorphous Si₆₄Al₃₁Y₅ oxynitride with 17% N", "family": "silicate, aluminate and oxynitride glasses", "design": {"Al": 31, "Mg": 0, "Sr": 0, "La": 0, "Y": 5, "Sc": 0, "Ta": 0, "Ti": 0, "nitrogen": 17}, "nominal_atomic_percent": {"Si": 23.9, "Al": 11.58, "Y": 1.87, "O": 52.0, "N": 10.65}, "method": "A learned potential (a NEP fitted to r²SCAN) cooled 16 melts of about 399 atoms from 3901 K at 7 K/ps in LAMMPS. Anions were kept from pairing in the melts, and any percentage of N in the name is of the anions. The densities and neighbours are the potential's, at 300 K, over the 16 that stayed amorphous. The mean coordination counts the anions around a cation, which lie within 2.4 Å of Al, 2.1 Å of Si and 3 Å of Y, or 0.1 Å more for nitrogen. The neighbours are counted in the same way. The rest are means over small cells, which the potential quenched faster. r²SCAN in the DFT code relaxed the atoms without spin, in a cell whose volume the potential had set, and HSE06 was run on the result. A gap lies between a cell's highest filled and lowest empty levels at Γ, so tail and defect states count. The formation energy is from the elements' crystals and O₂ and N₂ molecules, with no correction. The quench is many orders of magnitude faster than any real melt's, and the glass has no hydrogen or pores, so a deposited film may be denser or lighter. This composition may crystallise, unmix or lose nitrogen when it is really melted.", "check_against_measurements": {"summary": "This method's density was compared with 56 measurements on bulk silicate, aluminate and oxynitride glasses, of which 23 were new after the potential's last refit. It was 4% low on average and 11% low at worst, in the only glass with Ta, and a change between two glasses was off by 3.7% (root mean square). Only one glass had Ti, and every one with nitrogen also had Mg, Sr, Sc, Y or La. The number density is the same quantity over the known mean mass, so it has the same errors. No deposited film was compared, and nor was any gap, formation energy or coordination number.", "properties": {"density": {"bar": "met", "least_change_taken_as_resolved": "8%"}, "number density": {"bar": "met", "least_change_taken_as_resolved": "8%"}}}, "density_g_per_cm3": {"mean": 2.715, "standard_error": 0.013}, "atoms_per_nm3": {"mean": 76.728, "standard_error": 0.385}, "mean_coordination": {"mean": 4.187, "standard_error": 0.008}, "formation_energy_ev_per_atom": {"mean": -2.645, "standard_error": 0.005}, "r2scan_gap_ev": {"mean": 3.888, "standard_error": 0.076}, "hse06_gap_ev": {"mean": 4.835, "standard_error": 0.08}, "each_glass_density_g_per_cm3": [2.667, 2.744, 2.71, 2.724, 2.732, 2.671, 2.716, 2.612, 2.667, 2.665, 2.79, 2.755, 2.768, 2.67, 2.775, 2.768], "neighbours": {"Al": {"O": {"number": 3.467, "distance_angstrom": 1.81}, "N": {"number": 0.721, "distance_angstrom": 1.888}}, "Si": {"O": {"number": 3.019, "distance_angstrom": 1.638}, "N": {"number": 0.984, "distance_angstrom": 1.724}}, "Y": {"O": {"number": 5.723, "distance_angstrom": 2.417}, "N": {"number": 0.824, "distance_angstrom": 2.482}}}, "small_cells": {"asked": 6, "relaxed": 6, "with_hse06": 6, "whose_relaxation_ended_early": 0, "with_crystalline_order": 0}, "run_times": ["a learned potential's quench at 7 K/ps in LAMMPS, 4 melts to a run, 4 runs (399 atoms): 4,150 to 4,277 s each on 4 vCPUs (AMD EPYC).", "a learned potential's quench of 6 small cells in LAMMPS (78 atoms): 184 s on 4 vCPUs (AMD EPYC).", "r²SCAN relaxation, 6 runs (78 to 80 atoms): 23 to 63 s each on 16 vCPUs (Intel Xeon).", "r²SCAN single point, 6 runs (78 to 80 atoms): 7 to 18 s each on 16 vCPUs (Intel Xeon).", "HSE06 single point, 6 runs (78 to 80 atoms): 19 to 29 s each on 16 vCPUs (Intel Xeon)."]}